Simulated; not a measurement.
{"step": "CH3CH(CH)NC(CH3)NCH(CH3)CH3* + O* → CH3CH(CH)NC(CH3)NCH(CH2)CH3* + OH*", "face": "Co(0001)", "about": "Part of a network of reactions for the thermal atomic layer deposition of Co on itself. The slab was cut from the crystal at rev-vdW-DF2's lattice (a = 2.478, c = 4.003 Å), and is 6.0 Å thick, with its lowest 50% of atoms held. It's a magnet in rev-vdW-DF2, with up to 1.7 μB on an atom, and the learned potentials that proposed its structures take no spin. In rev-vdW-DF2's tests of this slab with Cl, CO and an adatom, a finer k-mesh than the energies' moved an energy of adsorption by up to 0.02 eV (1.2%), a wider cell (where the site was the same) by 0.01 eV (0.7%), and more held layers by 0.02 eV (0.9%), where the percentages are of those energies' mean size. r²SCAN+rVV10 makes the clean slab a stronger magnet than rev-vdW-DF2 does (1.80 μB an atom against 1.67), and can stand apart on it: counted from CH₄ and H₂, it puts a C atom 0.67 eV higher, against at most 0.13 on the pure metals without spin.", "method": "Plane-wave PAW DFT in our DFT code. rev-vdW-DF2 made the structures and vibrations, from starts that learned potentials proposed, and r²SCAN+rVV10, optB88-vdW and RPBE are single points on those structures. optB88-vdW is close kin to rev-vdW-DF2, so their agreement shows little, and RPBE has no dispersion, so it binds large fragments too weakly. A star marks what is adsorbed. Each fragment is alone in its cell on a clean face, where a film that grows is crowded and rough. Energies are electronic, with no zero-point energy unless they say so. The slab is Co100, with its lowest 50 atoms held, in a cell of 1.33 nm² by 22.5 Å, with a dipole correction. Its k-mesh is 2×2 shifted for structures and 2×2 shifted for energies, which are extrapolated from a Gaussian smearing of 0.2 eV. Each energy had a search for lower electronic states. rev-vdW-DF2's also tested for a magnet, and the other methods have spin only where it found one. Wavenumbers are with the slab held still, so by the reduced mass the stretch of a bond to one of its atoms is too low, by up to about half where that atom is much the lighter. Reactants and products are each at their lowest found, and apart, from runs that aren't among those timed here. Atoms count as bonded within 1.22 times the sum of their covalent radii plus 0.1 Å, and hollows of different stacking aren't told apart.", "search": "The learned potential PET-MAD began 18 scans and 40 guesses with the bonds half made, and refined the lowest, which it also tried at 24 other places. Another learned potential climbed from 32 copies of the lowest tops. DFT tried 3 of the lowest paths, and a lower one may exist. Moves between sites and conformers are taken to be faster than the step. One calculator jumped between all these structures, which is the likely cause of any warning on its trajectory's energy.", "known_errors": ["Against 15 barriers of small molecules on Ru, Rh, Ir and NiAl, derived from measurements (three are those of functionals that match molecular beams, one of them RPBE), the mean absolute error was 0.41 eV (46% of the mean size) in rev-vdW-DF2, 0.50 (55%) in r²SCAN+rVV10, 0.35 (39%) in optB88-vdW and 0.16 (18%) in RPBE. On average rev-vdW-DF2 put the 7 from the gas 0.56 eV (77%) too low, the 5 splittings on the surface 0.29 eV (31%) too low and the 3 recombinations 0.28 eV (22%) too high. In rev-vdW-DF2, 29 differences between them of over 0.2 eV (0.87 on average) were 58% off, and 86% had the right sign. So rev-vdW-DF2 missed our pass mark (0.2 eV and 25%, with differences under 50% off and 85% right in sign). RPBE met it. Trends between faces are barely tested. No measured case had a halogen, a precursor or a large ligand, or was on Mo or a silicide.", "A random 162 steps were searched again on PET-MAD alone, about three times as hard and from another seed. In rev-vdW-DF2 its top was over 0.1 eV lower (about 14% of a typical barrier) in 24, and that much higher in 11. Only 10 of the lower ones were converged saddles that lead to the products, and those were at most 0.5 eV lower.", "As a test of the program alone, VASP made r²SCAN+rVV10 single points on the same structures for 1099 steps of smaller fragments without spin. Its barriers differed from our DFT code's by a mean 0.004 eV (0.6% of their mean size), and by at most 0.03."], "outcome": "The top is a saddle that was converged on DFT's forces, with a negative curvature along its mode. DFT relaxations from its two sides gave the structures before and after it. Those could stop at 0.05 eV/Å, so either may be a shelf and no true minimum.", "top_above_the_reactants_eV": {"rev-vdW-DF2": 1.34, "r²SCAN+rVV10": 1.13, "optB88-vdW": 1.44, "RPBE": 1.53, "range": "0.40 eV, 29% of their mean size (0.31 eV without RPBE)"}, "reaction_energy_eV": {"rev-vdW-DF2": 0.25, "r²SCAN+rVV10": 0.05, "optB88-vdW": 0.42, "RPBE": 0.63, "range": "0.58 eV, 172% of their mean size (0.37 eV without RPBE)", "signs": "agree"}, "rates": {"about": "By transition-state theory, at kT/h over the highest in free energy of the top and the two sides, with no tunnelling, diffusion or count of equivalent paths. Where two fragments meet, a constant is per site, and is to be multiplied by both coverages. The adsorbate's atoms vibrate harmonically on a rigid slab, with imaginary modes and those under 50 cm⁻¹ raised to that, which understates the entropy of what is loosely bound.", "°C": [200, 300, 400], "forward": {"rev-vdW-DF2_zero_point_change_to_the_top_eV": -0.16, "rev-vdW-DF2_prefactor_over_the_top_at_300_°C_per_s": "3.0e+12", "log10_rate_constant_per_s": {"rev-vdW-DF2": [-0.1, 2.1, 3.6], "r²SCAN+rVV10": [2.1, 4.0, 5.2], "optB88-vdW": [-1.2, 1.2, 2.9], "RPBE": [-2.1, 0.4, 2.3], "range": [4.2, 3.6, 2.9], "range_without_RPBE": [3.3, 2.8, 2.3]}}, "backward": {"rev-vdW-DF2_zero_point_change_to_the_top_eV": -0.09, "rev-vdW-DF2_prefactor_over_the_top_at_300_°C_per_s": "6.5e+12", "log10_rate_constant_per_s": {"rev-vdW-DF2": [2.2, 4.1, 5.4], "r²SCAN+rVV10": [2.4, 4.2, 5.5], "optB88-vdW": [3.0, 4.7, 5.9], "RPBE": [4.3, 5.8, 6.8], "range": [2.1, 1.7, 1.4], "range_without_RPBE": [0.8, 0.6, 0.5]}}}, "in_rev-vdW-DF2": {"apart": {"CH3CH(CH)NC(CH3)NCH(CH3)CH3*": "C to 3 Co; N to 1 Co; N to 2 Co", "O*": "O to 3 Co", "CH3CH(CH)NC(CH3)NCH(CH2)CH3*": "C to 3 Co (×2); N to 1 Co; N to 2 Co; H to 1 Co", "OH*": "O to 3 Co"}, "along_the_path": {"before": {"eV_against_the_top_on_the_structures_mesh": -1.2, "parting_C18–H21_Å": 1.1, "forming_H21–O26_Å": 2.46, "bonded": "C to 3 Co; N to 1 Co (×2); O to 3 Co"}, "top": {"eV_against_the_top_on_the_structures_mesh": 0.0, "parting_C18–H21_Å": 1.42, "forming_H21–O26_Å": 1.24, "bonded": "C to 3 Co; N to 1 Co (×2); C to 1 Co; H to 1 Co; O to 3 Co"}, "after": {"eV_against_the_top_on_the_structures_mesh": -0.7, "parting_C18–H21_Å": 2.54, "forming_H21–O26_Å": 0.97, "bonded": "C to 3 Co; N to 1 Co (×2); C to 2 Co; O to 2 Co"}}, "at_the_top": {"bonds_to_the_slab_Å": {"C1–Co(s)": [1.93, 1.95, 2.08], "N9–Co(s)": [1.93], "N15–Co(s)": [1.97], "C18–Co(s)": [2.27], "H21–Co(s)": [1.78], "O26–Co(s)": [1.88, 1.9, 2.18]}, "own_bonds_Å": {"C1–H2": 1.15, "C1–C3": 1.53, "C3–C5": 1.54, "C3–N9": 1.48, "N9–C10": 1.34, "C10–C11": 1.51, "C10–N15": 1.34, "N15–C16": 1.47, "C16–C18": 1.53, "C16–C22": 1.53, "H21–O26": 1.24}, "bader_charge_e": -1.76, "bader_charges_e": {"C1": -0.47, "C3": 0.36, "C5": 0.01, "N9": -1.09, "C10": 1.0, "C11": 0.02, "N15": -1.09, "C16": 0.36, "C18": -0.3, "C22": 0.01, "O26": -1.02}, "work_function_eV": {"clean": 5.22, "with_it": 4.02}, "d_band_centre_of_the_bonded_atoms_when_clean_eV": -1.39, "moment_of_the_cell_μB": {"clean": 165.6, "with_it": 164.57}, "largest_move_of_a_slab_atom_Å": 0.16, "wavenumbers_cm-1": "1354i 58 73 108 123 142 156 177 205 210 227 238 251 280 296 338 346 376 401 430 454 461 506 519 558 561 577 641 656 680 820 825 881 916 931 945 961 993 1001 1022 1033 1072 1094 1112 1148 1182 1219 1239 1277 1281 1309 1336 1344 1345 1352 1380 1389 1407 1421 1423 1426 1448 1458 1574 2487 2717 2862 2871 2873 2928 2936 2956 2971 2996 3006 3011 3013 3087", "structure_Å": "C1 0.00 0.00 1.35; H2 -0.93 -0.45 1.84; C3 0.90 0.45 2.50; H4 1.03 -0.42 3.17; C5 0.26 1.60 3.28; H6 0.85 1.87 4.17; H7 -0.76 1.33 3.61; H8 0.18 2.49 2.63; N9 2.22 0.84 1.94; C10 3.33 0.83 2.69; C11 3.28 0.48 4.16; H12 3.68 1.30 4.77; H13 3.88 -0.42 4.36; H14 2.26 0.28 4.50; N15 4.50 1.10 2.09; C16 5.71 1.20 2.92; H17 5.55 0.66 3.87; C18 6.88 0.50 2.23; H19 6.57 -0.54 1.97; H20 7.68 0.30 2.97; H21 7.85 1.42 1.76; C22 6.01 2.66 3.28; H23 6.92 2.74 3.88; H24 6.16 3.26 2.36; H25 5.17 3.11 3.83; O26 8.76 2.16 1.36; Co(s) -1.38 -0.85 0.04; Co(s) 1.09 -0.89 -0.01; Co(s) -0.18 1.33 -0.04; Co(s) 2.28 1.33 0.07; Co(s) 4.74 1.31 0.15; Co(s) 7.23 1.24 0.11; Co(s) 8.51 3.51 0.07; Co(s) 9.79 1.31 0.02"}}, "notes": ["Whatever has over nine atoms other than H is in a wider cell than the rest. Each energy is taken against its own cell's clean slab."], "doubts": ["Some of these results are doubtful; see the notes after them."], "notes_on_the_results": {"doubts": ["CH3CH(CH)NC(CH3)NCH(CH2)CH3* changes the cell's moment by -1.6 μB in rev-vdW-DF2, but by +1.0 in r²SCAN+rVV10, so their magnetic states may differ.", "The top changes the cell's moment by -1.0 μB in rev-vdW-DF2, but by +1.9 in r²SCAN+rVV10, so their magnetic states may differ."]}, "run_times": ["a search for a fragment's poses with the learned potential PET-MAD (125 atoms): 841 s on 16 vCPUs (Intel Xeon).", "a search for a step's saddles with the learned potential PET-MAD (126 atoms): 2,616 s on 16 vCPUs (AMD EPYC).", "rev-vdW-DF2 search for a saddle and its ends in our DFT code, with the learned potential PET-MAD choosing the steps, 2 runs (126 atoms): 1,806 to 4,328 s each on 16 vCPUs (AMD EPYC).", "rev-vdW-DF2 relaxation of a slab in our DFT code (100 atoms): 225 s on 16 vCPUs (AMD EPYC).", "rev-vdW-DF2 single point on a slab in our DFT code, with a search for lower electronic states, 3 runs (100 to 126 atoms): 259 to 393 s each on 16 vCPUs (AMD EPYC).", "r²SCAN+rVV10 single point on a slab in our DFT code, with a search for lower electronic states, 2 runs (100 to 126 atoms): 455 to 722 s each on 16 vCPUs (AMD EPYC).", "optB88-vdW single point on a slab in our DFT code, with a search for lower electronic states, 2 runs (100 to 126 atoms): 285 to 334 s each on 16 vCPUs (AMD EPYC).", "RPBE single point on a slab in our DFT code, with a search for lower electronic states, 2 runs (100 to 126 atoms): 281 to 579 s each on 16 vCPUs (AMD EPYC).", "searches for saddles and their ends with a learned potential, and not DFT (126 atoms): 22 s on one shared H100.", "rev-vdW-DF2 force constants of an adsorbate by finite differences in our DFT code, 5 runs (126 atoms): 1,806 to 3,409 s each on 16 vCPUs (AMD EPYC, Intel Xeon)."]}